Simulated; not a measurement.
{"series": "β-hydride elimination, as the reaction changes (crystal: GaAs; face: (001)-β2(2×4); cover of the other sites: none; site: the two atoms of one dimer; other atom's group: nothing)", "what_changes": "the reaction", "about": "These values are gathered from the members' own records, and the series may have further members that aren't given here. A pair of members is compared in the methods that have both. The methods disagree on it if two put it in opposite orders, each by more than any stated margin, and it's otherwise too close to tell if one is within that margin. Signs are counted likewise. A percentage is null where the mean size is within the margin. Agreement between methods doesn't show that they're right.", "quantities": [{"quantity": "the reaction energy, in eV", "methods_and_checks": ["Plane-wave PAW DFT on slabs in the DFT code, with no zero-point terms. A learned potential proposed the structures, r²SCAN+rVV10 converged them, and any other method is a single point on those. Too few measurements were found to check this sort of step. Against 2 barriers to ethylene's leaving from ethyl groups on Si(001), with and without Ge, with zero-point terms added and the lowest of our mechanisms for each, r²SCAN+rVV10 was off by 0.06 eV on average (3% of their mean size), and too high in 1. On the same structures the error was 0.17 eV (9%) in HSE06-D3(BJ), 0.16 eV (8%) in rev-vdW-DF2, 0.59 eV (31%) in RPBE. Both references rest on desorption peaks with an assumed prefactor, and are uncertain by about 15%. RPBE has no dispersion term, so can put a state that dispersion binds, as it does a large adsorbed molecule, far too high. The methods' agreement is therefore also counted without it."], "members": [{"member": "C(CH₃)₃* → H* + CH₂C(CH₃)₂(g), at the two atoms of one dimer (As–C(CH₃)₃ and bare As)", "note": "Its own record lists a doubt.", "r²SCAN+rVV10": 1.46, "HSE06-D3(BJ)": 1.57, "rev-vdW-DF2": 1.31, "RPBE": 0.55}, {"member": "C₂H₅* → H* + C₂H₄(g), at the two atoms of one dimer (As–C₂H₅ and bare As)", "note": "Its own record lists a doubt.", "r²SCAN+rVV10": 1.5, "HSE06-D3(BJ)": 1.63, "rev-vdW-DF2": 1.4, "RPBE": 1.06}], "agreement": {"margin": 0.03, "all methods but RPBE": {"on_each_member's_sign": {"agree": 2, "disagree": 0}, "on_each_pair's_order": {"agree": 1, "disagree": 0}}, "all methods": {"on_each_member's_sign": {"agree": 2, "disagree": 0}, "on_each_pair's_order": {"agree": 1, "disagree": 0}}, "HSE06-D3(BJ) against r²SCAN+rVV10": {"on_each_member's_sign": {"agree": 2, "disagree": 0}, "on_each_pair's_order": {"agree": 1, "disagree": 0}, "mean_difference": 0.12, "mean_absolute_difference_as_percent_of_the_mean_size": 8.1, "mean_absolute_difference_in_changes_between_members_as_percent_of_their_mean_size": 50.0}, "rev-vdW-DF2 against r²SCAN+rVV10": {"on_each_member's_sign": {"agree": 2, "disagree": 0}, "on_each_pair's_order": {"agree": 1, "disagree": 0}, "mean_difference": -0.125, "mean_absolute_difference_as_percent_of_the_mean_size": 8.4, "mean_absolute_difference_in_changes_between_members_as_percent_of_their_mean_size": 125.0}, "RPBE against r²SCAN+rVV10": {"on_each_member's_sign": {"agree": 2, "disagree": 0}, "on_each_pair's_order": {"agree": 1, "disagree": 0}, "mean_difference": -0.675, "mean_absolute_difference_as_percent_of_the_mean_size": 45.6, "mean_absolute_difference_in_changes_between_members_as_percent_of_their_mean_size": 1175.0}}}]}